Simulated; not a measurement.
{"formula": "Y2Si2O7", "space_group": "P-1", "property": "surface energy and band edges", "of": {"face": "(0 0 1)", "terminations": ["O, with 2 O at 0.09 Å beneath it as cut", "O, with 2 O at 0.31 Å beneath it as cut"]}, "method": {"name": "r²SCAN on a slab, with HSE06 for the band edges that are marked so", "program": "dft", "known_error": "In our tests on ten faces, ionisation energies were on average 0.4 eV off in HSE06 and 0.8 in r²SCAN, and up to 1.1 and 1.7 too low (MgO), and seven faces' affinities 0.3 and 0.4 eV off on average, and up to 0.9 and 1.2; the surface energy is untested."}, "notes": ["The cut parts groups that share a corner in the crystal, and leaves the bridging O on only one of them. Such a face may bond again in a way that wasn't found, and lie much lower.", "The band edges are the crystal's own, and leave out the face's states in the gap, which either side may hold.", "The cut breaks 11.4 Y–O (2.19 to 2.54 Å) and 2.3 Si–O (1.73 Å) bonds per nm², for the two new faces together.", "The slab's two sides differ, so its energy and stress are their means, and any pair of numbers is in the order of the terminations.", "The slab is bare and stoichiometric. A learned potential (PET-OMat) chose its cut and starting positions, from which r²SCAN relaxed it, with its middle held. A reconstruction may have been missed.", "The remaining notes are on the crystal's structure and ground state.", "A real form can lie above another if it is made at high pressure or temperature. DFT can also misrank two forms, as r²SCAN puts rutile above anatase, and hcp Co above bcc.", "The gap in r²SCAN is typically 20 to 30% too narrow, by our tests."], "caution": "Some of these results are doubtful; see the notes after them.", "values": {"mean_surface_energy_J_per_m2": 0.88, "ionisation_energy_eV": [6.61, 7.67], "electron_affinity_eV": [1.14, 2.21], "ionisation_energy_hse06_eV": [7.38, 8.49], "electron_affinity_hse06_eV": [0.84, 1.95], "filled_surface_states_above_valence_top_eV": 0.48, "empty_surface_states_below_conduction_bottom_eV": 0.33, "mean_tensile_surface_stress_averaged_over_directions_N_per_m": 2.4, "outer_atoms_move_out_from_slab_middle_A": [{"O": -0.15}, {"O": -0.34}]}, "structure": {"cell": {"a": 6.608, "b": 6.637, "c": 12.031, "alpha": 94.32, "beta": 91.03, "gamma": 91.83}, "sites": [["Y", "2i", 0.0496, 0.328, 0.1155], ["Y", "2i", 0.1168, 0.0909, 0.3584], ["Y", "2i", 0.3278, 0.8264, 0.1086], ["Y", "2i", 0.3693, 0.219, 0.6332], ["Si", "2i", 0.1442, 0.6262, 0.3808], ["Si", "2i", 0.1549, 0.1486, 0.8844], ["Si", "2i", 0.3775, 0.7251, 0.5947], ["Si", "2i", 0.4882, 0.6659, 0.8247], ["O", "2i", -0.0001, 0.6671, 0.0816], ["O", "2i", 0.0026, 0.9858, 0.8145], ["O", "2i", 0.0372, 0.2283, 0.5753], ["O", "2i", 0.0738, 0.4176, 0.3122], ["O", "2i", 0.2274, 0.9041, 0.6233], ["O", "2i", 0.2318, 0.0841, 0.0041], ["O", "2i", 0.288, 0.7811, 0.3136], ["O", "2i", 0.2863, 0.5741, 0.4897], ["O", "2i", 0.3003, 0.7058, 0.9057], ["O", "2i", 0.3478, 0.212, 0.8141], ["O", "2i", 0.3548, 0.488, 0.1261], ["O", "2i", 0.3823, 0.1373, 0.2114], ["O", "2i", 0.402, 0.569, 0.6947], ["O", "2i", 0.4142, 0.1732, 0.447]], "relaxed_in": "r²SCAN", "starting_structure": "a measured one from the Crystallography Open Database", "slab": {"atoms": 88, "thickness_A": 24.0, "surface_cell": {"a": 6.61, "b": 6.64, "gamma": 91.8}}}, "ground_state": {"method": "r²SCAN", "program": "dft", "energy_above_hull_meV_per_atom": 7, "magnetic_order": "none"}, "notes_on_the_results": {"notes": ["Relaxing forms new Si–O bonds of 1.69 Å in place of severed ones.", "It moves Si atoms by up to 1.4 Å, so the values are of a face that has rearranged, and may no longer end as it was cut.", "The lowest of the face's empty states lies only 1.47 eV under the lower of the two vacuum levels. If it's on that side, it may reach well outside the face.", "Another cut of this face gives 1.07 J/m².", "The remaining notes are on the crystal's structure and ground state.", "The crystal lies 7 meV per atom above another structure of this formula, a measured one (COD 2013549) in space group C2/m."]}, "run_times": {"this_property": ["The learned potential PET-OMat, first guess at the structure, which DFT may not use (44 atoms): 21 s on 4 vCPUs (AMD EPYC).", "The learned potential PET-OMat, screening and relaxations of candidate slabs, 4 runs: from 5.2 min (at most 128 atoms, 1 face) to 19 min (at most 200 atoms, 6 faces) on 16 vCPUs (AMD EPYC), summing to 49 min.", "r²SCAN relaxation in a fixed cell, 10 runs (cell with vacuum): from 21 s (44 atoms, 9 k-points, 6 steps) to 76 s (132 atoms, 6 k-points, 7 steps) on 16 vCPUs (AMD EPYC), summing to 8.0 min.", "r²SCAN single point, 17 runs: from 13 s (88 atoms, 2 k-points, cell with vacuum) to 76 s (132 atoms, 8 k-points, cell with vacuum) on 16 vCPUs, summing to 9.6 min.", "r²SCAN single point, 2 runs (44 atoms, 4 k-points, cell with vacuum): 25 to 27 s each on 4 vCPUs (AMD EPYC).", "r²SCAN single point with band energies, 7 runs: from 7 s (44 atoms, 12 k-points, bands at 1 k-point) to 2.1 min (132 atoms, 8 k-points, bands at 17 k-points, cell with vacuum) on 16 vCPUs (AMD EPYC), summing to 8.2 min.", "HSE06 single point with band energies (44 atoms, 12 k-points, bands at 1 k-point): 36 s on 16 vCPUs (AMD EPYC).", "HSE06 single point, 5 runs (cell with vacuum): from 33 s (44 atoms, 4 k-points) to 66 s (88 atoms, 2 k-points) on 16 vCPUs, summing to 4.4 min.", "Together these used 21 vCPU-hours.", "These runs were for 5 cuts of its faces together."]}}